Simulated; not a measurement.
{"film": "amorphous In–Ga–Zn oxide (In:Ga:Zn = 1:1:4)", "defect": "one added H", "series": "Added H atoms in amorphous In–Ga–Zn oxide (In:Ga:Zn = 1:1:4), from site to site", "method": "Plane-wave PAW DFT in our DFT code, at the one k-point (¼, ¼, ¼) and at the film's own fixed lattice. r²SCAN found the structures, with the middle of a smooth cutoff at 330 eV in the searches and then at 540 eV. HSE06, DD-PBE0 and HISS are single points at those structures, at 510 eV. DD-PBE0 has 1/ε∞ = 0.272 of exact exchange, by the film's calculated ε∞, and HISS is a double range-separated hybrid. An even number of electrons was relaxed without spin, and then tested for a lower magnetic state in r²SCAN, but in the hybrids only at saddles with a narrow gap. \"HSE06, relaxed\" is no single point, but has each structure converged again in HSE06. At each charge DFT relaxed starting structures about the site, and for a full shell that stayed there a learned potential proposed more. The lowest form at the site was taken, which needn't be the lowest in the cell. Where hops were searched, it then settled, step by step, into any lower minimum that it reaches with its electrons kept, either over less than 0.2 eV or, if that minimum is no hop away, by a way no higher than its lowest hop. Values are for the settled form unless they say otherwise. H was searched throughout one sphere, of radius 3.5 Å about an O, so its forms lie at different places. At +1 it's a hydroxyl. At −1 it was searched as H⁻ on metal, and separately as a hydroxyl beside two electrons that metals trap within 4.2 Å of the H, and a level takes the lower of those in each method unless it says otherwise. That second search mostly began by drawing two metals together as the O between them made way. It had no learned potential, hops or settling, so how fast its form arises is unknown, and charge 0 wasn't started from it. A hop moves an O or H by over 1.5 Å to another site, or changes what an H is bonded to. It keeps any trapped electrons at every minimum and saddle on its way, and in r²SCAN has a barrier back of at least 0.15 eV. Its barrier is r²SCAN's highest saddle over the start, with no zero-point energy or correction for images. Where it has several, those within 0.1 eV of that one were tested too, and some lower ones, as where its prefactor is large. Its rate adds the waiting time over any of them that lengthens the wait by a quarter or more in some method. An untested one may still be the slowest. A rate is along that one way, and counts no time in any minimum but the start. A hop's end may fall further. A single hop may be undone, so these aren't the activation energies of diffusion. Climbing-image nudged elastic bands (NEBs) ran towards the likeliest neighbouring minima. A saddle was sought at each hump, and any that converged was relaxed down both sides, until saddles, or NEBs with no hump, joined the two ends, or a few rounds had run. The lowest hops found are given, with each sort of end in turn. Rates are from harmonic transition-state theory with quantum modes and no thermal expansion, times Skodje and Truhlar's tunnelling factor for a parabolic barrier. A prefactor is one saddle's rate divided by exp(−barrier/kT), so it includes the zero-point energy, which the barrier leaves out. Every method's rate has r²SCAN's prefactor, in which any other mode within 15 cm⁻¹ of zero counts as 15. The modes are the whole cell's, at the lower cutoff. Structures and charges are r²SCAN's. In, Ga and Zn count as bonded to O within 2.65, 2.35 and 2.5 Å, and to H within 2.45, 2.2 and 2.25. A bond to O is broken or made if it passes that by 0.15 Å on both sides. Coordinates are in Å from the O, the vacant site, the H or the middle of two H.", "film's_making": "The film is modelled by 6 cubic, periodic and stoichiometric cells of 156 atoms, with no surface and no hydrogen of their own. A learned potential cooled each from a melt, at 10 K/ps from 1,900 to 700 K, at no pressure. 2 more of this film's cells were dropped for beginning to crystallise. r²SCAN relaxed the cells to zero pressure, though a cube keeps a shear stress of about 1 GPa, and aged them: it put a vacancy (neutral, and +2) or a proton at each O, or a hydride beside each metal atom, relaxed, undid that and relaxed again, and kept any form that was over 0.04 eV lower with no O–O or metal–metal bond. A wider search can still find lower ones. A sputtered or ALD film isn't made so, and its structure may differ.", "known_errors": "At 34 sites r²SCAN's search was repeated with twice the effort and another seed. Of their 50 lowest barriers, 37 stayed within 0.05 eV. The rest moved by a median of 24%, and three several-fold, mostly as the defect began in another form. At the full cutoff and with opposite finite differences, 12 hops' r²SCAN prefactors moved by 0.08 of a decade (root mean square; 20%), but the harmonic approximation itself wasn't tested. Converged again in cells eight times as large, in r²SCAN at the lower cutoff, 61 barriers moved by 0.10 eV (root mean square; 12% of their mean), and most where the defect rearranges the film widely. Nine more had saddles whose filled level lay over r²SCAN's conduction edge or within 0.3 eV of it, and at least four of those ionised. Even with their electrons kept at the defect, the nine fell by 25% on average (17% in HSE06 at those structures), and two by over 75%. At the same structures, 31 r²SCAN barriers differed in VASP by 0.05 eV (root mean square; 6%). Against the RPA at the same structures, 36 barriers of defects with H were on average 12% lower in r²SCAN, and 7 to 8% in HSE06 and DD-PBE0, while HISS's scattered by 12%. For 24 of bare vacancies, the root mean square difference was 5% in HSE06 and DD-PBE0, 10% in r²SCAN and 14% in HISS. ", "lab_check": "We found no measurement of single hops in a film, or of H⁻'s, so only H⁺'s long-range diffusion was tested. For H⁺ in crystalline In₂O₃, HSE06's diffusivity at 450 °C was 6 times the measured one, within our bar of 30 times, but its activation energy was 44% (0.21 eV) too high, which misses our bar of 25%. In amorphous InGaZnO₄, HSE06's diffusivity (a geometric mean of eight cells) was off from four measured ones by a factor of 12 (from the logarithms' root mean square), within the bar of 30, being about 12 times too low at 100 °C and 19 times too high at 400. Its activation energy was 54% (0.44 eV) over the slope through those four, which misses the bar of 25%, and the other methods' were 46 to 68% over. The search was widened after the first comparison, in which HSE06 had a factor of 14 and 61%. The four are from one study, by way of a later paper's figure, of films rich in H whose ratio we took to be 1:1:1, and don't lie on one line: deuterium's slope up to 200 °C is 0.89 eV, and H's from 300 °C is 1.29. In crystalline ZnO, where we set no bar as measured slopes disagree, HSE06's diffusivity at 300 °C was about 85 times two measured ones, which traps may lower. Models of films' anneals and transistors' drift that were built on like calculations have missed their tests against measurements.", "cell": {"atoms": "In12 Ga12 Zn48 O84", "side_Å": 12.46, "film's_density_g/cm³": 5.7}, "site": "cell 3, site 128, an O that was chosen at random, apart from its cell's others", "charges": [{"charge": "+1", "start": {"hydrogen_is": "a hydroxyl", "hydrogen": [{"nearest_O_Å": 0.985, "next_O_Å": 1.71, "between_those_O_Å": 2.61, "nearest_O's_metals": "Zn at 1.98 Å (4 O), In at 2.06 Å (5 O)", "Bader_charge_e": 0.6}]}, "search": "18 relaxations at neighbouring places, 36 NEBs and 37 saddles", "hops": [{"hop": "the proton moves to another O", "saddles_on_the_way": 3, "H_moves_Å": [2.69], "film's_change": {"furthest_move": "Zn by 0.98 Å", "move_over_0.5_Å": "2 Zn", "bonds_broken": "2 Zn–O", "bonds_made": "1 Zn–O"}, "saddle": {"its_unstable_mode_moves_most": "H", "hydrogen": [{"nearest_O_Å": 1.198, "next_O_Å": 1.23, "between_those_O_Å": 2.38, "nearest_O's_metals": "Ga at 1.85 Å (4 O), Zn at 2.22 Å (4 O), In at 2.23 Å (5 O)", "Bader_charge_e": 0.61}], "atoms_within_3.5_Å_of_the_moving_H_xyz": "H 0.00 0.00 0.00; O -0.12 0.52 1.07; O 0.12 -0.94 -0.78; Zn 0.18 -1.68 1.06; Ga 1.04 1.97 1.04; Zn -1.55 -0.80 -2.12; O -2.73 0.15 -0.57; In -2.29 0.98 1.33; In 2.01 -1.19 -1.62; Zn 0.38 1.43 -2.65; O 0.84 2.86 -0.62; O 2.24 0.79 -2.03; O 2.78 1.37 1.08; O -1.48 -2.75 1.30; O -1.47 2.16 -2.15; O -1.49 2.89 0.95", "imaginary_wavenumber_cm⁻¹": 743}, "end": {"hydrogen_is": "a hydroxyl", "hydrogen": [{"nearest_O_Å": 1.005, "next_O_Å": 1.59, "between_those_O_Å": 2.59, "nearest_O's_metals": "Ga at 1.84 Å (4 O), In at 2.21 Å (5 O)", "Bader_charge_e": 0.62}]}, "end_over_the_start_eV": {"r²SCAN": 0.26, "HSE06": 0.25, "DD-PBE0": 0.24, "HISS": 0.21, "HSE06, relaxed": 0.25}, "barrier_eV": {"r²SCAN": 0.44, "HSE06": 0.46, "DD-PBE0": 0.47, "HISS": 0.51, "HSE06, relaxed": 0.46}, "barrier's_range_across_methods": {"eV": 0.07, "percent_of_their_mean": 15}, "zero-point_change_eV": -0.13, "other_saddles_that_slow_it": [{"over_r²SCAN's_highest_eV": {"r²SCAN": -0.05, "HSE06": -0.05, "DD-PBE0": -0.06, "HISS": -0.11}, "imaginary_wavenumber_cm⁻¹": 170, "zero-point_change_eV": -0.02, "prefactor_THz": {"100 °C": 18.0, "250 °C": 19.0, "400 °C": 19.0}}], "rates": {"100 °C": {"prefactor_THz": 800.0, "log10_of_the_rate_per_second": {"r²SCAN": 8.0, "HSE06": 7.7, "DD-PBE0": 7.7, "HISS": 7.6, "HSE06, relaxed": 7.7}, "range_in_decades": 0.4, "H's_rate_over_D's": 1.4}, "250 °C": {"prefactor_THz": 280.0, "log10_of_the_rate_per_second": {"r²SCAN": 9.5, "HSE06": 9.3, "DD-PBE0": 9.3, "HISS": 9.2, "HSE06, relaxed": 9.2}, "range_in_decades": 0.3, "H's_rate_over_D's": 1.4}, "400 °C": {"prefactor_THz": 160.0, "log10_of_the_rate_per_second": {"r²SCAN": 10.3, "HSE06": 10.1, "DD-PBE0": 10.1, "HISS": 10.1, "HSE06, relaxed": 10.1}, "range_in_decades": 0.2, "H's_rate_over_D's": 1.3}}, "notes": ["Its rates, and H's over D's (in r²SCAN), count the other saddle given too, while the barrier and the prefactor beside them are those of r²SCAN's highest alone. A height over it is from single points at both saddles, as the search left them, with spin tested only at a narrow gap. Relaxed HSE06 takes HSE06's."]}, {"hop": "the proton moves to another O", "saddles_on_the_way": 3, "at_the_highest": "H turns on its O", "H_moves_Å": [2.99], "film's_change": {"furthest_move": "Zn by 1.01 Å", "move_over_0.5_Å": "2 Zn", "bonds_broken": "1 Zn–O", "bonds_made": "2 Zn–O"}, "saddle": {"its_unstable_mode_moves_most": "H", "hydrogen": [{"nearest_O_Å": 0.964, "next_O_Å": 2.42, "between_those_O_Å": 3.36, "nearest_O's_metals": "Ga at 1.89 Å (4 O), Zn at 1.99 Å (5 O)", "Bader_charge_e": 0.58}], "atoms_within_3.5_Å_of_the_moving_H_xyz": "H 0.00 0.00 0.00; O -0.03 0.75 0.61; Zn 1.15 -0.87 -1.74; Ga -0.18 0.11 2.38; O -0.51 -1.81 -1.52; O 2.03 -1.44 -0.14; Zn 0.71 2.59 0.48; O -0.08 -1.74 2.11; Zn -0.97 -2.81 0.38; O -2.71 -1.52 0.07; Zn 3.03 -0.08 0.78; Zn -2.99 0.14 0.95; O -1.88 0.67 2.55; O 1.37 0.59 -2.89; O -1.99 0.64 -2.55; Zn -2.39 -1.25 -1.90; O 2.35 1.74 1.58; Zn -2.31 2.16 -1.31", "imaginary_wavenumber_cm⁻¹": 310}, "end": {"hydrogen_is": "a hydroxyl", "hydrogen": [{"nearest_O_Å": 0.97, "next_O_Å": 2.37, "between_those_O_Å": 2.71, "nearest_O's_metals": "Ga at 1.99 Å (4 O), Zn at 2.06 Å (5 O), Zn at 2.15 Å (4 O)", "Bader_charge_e": 0.56}]}, "end_over_the_start_eV": {"r²SCAN": 0.28, "HSE06": 0.32, "DD-PBE0": 0.32, "HISS": 0.37, "HSE06, relaxed": 0.32}, "barrier_eV": {"r²SCAN": 0.74, "HSE06": 0.78, "DD-PBE0": 0.79, "HISS": 0.83, "HSE06, relaxed": 0.78}, "barrier's_range_across_methods": {"eV": 0.1, "percent_of_their_mean": 13}, "zero-point_change_eV": -0.05, "other_saddles_that_slow_it": [{"over_r²SCAN's_highest_eV": {"r²SCAN": -0.1, "HSE06": -0.12, "DD-PBE0": -0.12, "HISS": -0.14}, "imaginary_wavenumber_cm⁻¹": 80, "zero-point_change_eV": -0.01, "prefactor_THz": {"100 °C": 4.8, "250 °C": 5.1, "400 °C": 5.4}}], "rates": {"100 °C": {"prefactor_THz": 48.0, "log10_of_the_rate_per_second": {"r²SCAN": 3.6, "HSE06": 3.0, "DD-PBE0": 3.0, "HISS": 2.4, "HSE06, relaxed": 3.0}, "range_in_decades": 1.2, "H's_rate_over_D's": 1.2}, "250 °C": {"prefactor_THz": 43.0, "log10_of_the_rate_per_second": {"r²SCAN": 6.2, "HSE06": 5.9, "DD-PBE0": 5.9, "HISS": 5.5, "HSE06, relaxed": 5.9}, "range_in_decades": 0.8, "H's_rate_over_D's": 1.1}, "400 °C": {"prefactor_THz": 42.0, "log10_of_the_rate_per_second": {"r²SCAN": 7.7, "HSE06": 7.5, "DD-PBE0": 7.5, "HISS": 7.2, "HSE06, relaxed": 7.5}, "range_in_decades": 0.6, "H's_rate_over_D's": 1.1}}, "notes": ["Its rates, and H's over D's (in r²SCAN), count the other saddle given too, while the barrier and the prefactor beside them are those of r²SCAN's highest alone. A height over it is from single points at both saddles, as the search left them, with spin tested only at a narrow gap. Relaxed HSE06 takes HSE06's."]}, {"hop": "the proton moves to another O", "saddles_on_the_way": 2, "H_moves_Å": [3.22], "film's_change": {"furthest_move": "Zn by 1.02 Å", "move_over_0.5_Å": "1 Zn", "bonds_broken": "1 Zn–O", "bonds_made": "1 Zn–O"}, "saddle": {"its_unstable_mode_moves_most": "H", "hydrogen": [{"nearest_O_Å": 1.211, "next_O_Å": 1.25, "between_those_O_Å": 2.45, "nearest_O's_metals": "Zn at 1.99 Å (4 O), In at 2.14 Å (5 O), In at 2.35 Å (6 O)", "Bader_charge_e": 0.6}], "atoms_within_3.5_Å_of_the_moving_H_xyz": "H 0.00 0.00 0.00; O -0.37 -0.95 -0.65; O 0.24 0.91 0.83; Zn -1.07 2.02 -0.22; In -1.77 -1.21 0.94; Ga 2.12 0.72 0.82; Zn 1.39 -1.87 -0.88; O -2.63 0.73 0.18; O 2.55 -1.02 0.37; O -0.87 1.65 -2.14; O 2.15 1.61 -1.12; Zn 0.08 0.66 2.95; Zn -0.23 -0.06 -3.05; O 1.68 -0.81 -2.59; O -1.11 -0.85 2.92; O 1.95 0.03 2.74", "imaginary_wavenumber_cm⁻¹": 944}, "end": {"hydrogen_is": "a hydroxyl", "hydrogen": [{"nearest_O_Å": 0.995, "next_O_Å": 1.77, "between_those_O_Å": 2.76, "nearest_O's_metals": "Ga at 1.94 Å (5 O), Zn at 2.11 Å (4 O), Zn at 2.22 Å (4 O)", "Bader_charge_e": 0.59}]}, "end_over_the_start_eV": {"r²SCAN": 0.62, "HSE06": 0.59, "DD-PBE0": 0.59, "HISS": 0.59, "HSE06, relaxed": 0.59}, "barrier_eV": {"r²SCAN": 0.84, "HSE06": 0.84, "DD-PBE0": 0.85, "HISS": 0.88, "HSE06, relaxed": 0.85}, "barrier's_range_across_methods": {"eV": 0.05, "percent_of_their_mean": 6}, "zero-point_change_eV": -0.13, "rates": {"100 °C": {"prefactor_THz": 1300.0, "log10_of_the_rate_per_second": {"r²SCAN": 3.8, "HSE06": 3.7, "DD-PBE0": 3.6, "HISS": 3.2, "HSE06, relaxed": 3.7}, "range_in_decades": 0.6, "H's_rate_over_D's": 4.4}, "250 °C": {"prefactor_THz": 390.0, "log10_of_the_rate_per_second": {"r²SCAN": 6.5, "HSE06": 6.5, "DD-PBE0": 6.4, "HISS": 6.1, "HSE06, relaxed": 6.4}, "range_in_decades": 0.5, "H's_rate_over_D's": 2.9}, "400 °C": {"prefactor_THz": 210.0, "log10_of_the_rate_per_second": {"r²SCAN": 8.1, "HSE06": 8.0, "DD-PBE0": 8.0, "HISS": 7.7, "HSE06, relaxed": 8.0}, "range_in_decades": 0.4, "H's_rate_over_D's": 2.3}}}]}, {"charge": "−1", "start": {"hydrogen_is": "H on metal", "hydrogen": [{"nearest_O_Å": 2.248, "its_metals": "Zn at 1.68 Å (3 O), In at 1.83 Å (4 O)", "Bader_charge_e": -0.38}]}, "search": "22 relaxations at neighbouring places, 13 NEBs and 21 saddles", "ionising": "It can give electrons to the conduction band, as it becomes a hydroxyl. In r²SCAN the lowest such way found has its top 0.57 eV over the start. That is only an upper bound, and has no rate, since the band lies well over its true edge at this k-point. That way is lower than any hop that was found at this charge, so in r²SCAN it would probably ionise first.", "hops": [{"hop": "H moves among the metals", "saddles_on_the_way": 2, "H_moves_Å": [2.74], "film's_change": {"furthest_move": "O by 1.56 Å", "move_over_0.5_Å": "6 O", "bonds_broken": "1 Ga–O and 2 Zn–O", "bonds_made": "3 Zn–O"}, "saddle": {"its_unstable_mode_moves_most": "H", "hydrogen": [{"nearest_O_Å": 2.268, "its_metals": "Ga at 1.58 Å (3 O), Zn at 2.24 Å (4 O)", "Bader_charge_e": -0.38}], "atoms_within_3.5_Å_of_the_moving_H_xyz": "H 0.00 0.00 0.00; Ga -1.55 -0.24 0.08; Zn 1.74 -0.79 -1.17; O 1.37 -1.53 0.97; O 0.63 2.32 -0.11; O -0.89 0.50 2.30; O -1.81 0.45 -1.70; Zn 0.57 1.76 1.81; O 0.41 -1.88 -1.94; O -1.68 -2.18 0.12; Zn -0.96 2.20 -1.39; In 0.20 -1.26 2.79; In 0.38 -3.08 -0.06; Zn -0.91 -0.78 -2.91; In 2.52 1.86 -0.76; O -3.25 0.23 0.62; O 2.14 0.64 -2.49", "imaginary_wavenumber_cm⁻¹": 63}, "end": {"hydrogen_is": "H on metal", "hydrogen": [{"nearest_O_Å": 2.249, "its_metals": "Ga at 1.54 Å (3 O), In at 2.36 Å (5 O)", "Bader_charge_e": -0.39}]}, "end_over_the_start_eV": {"r²SCAN": 0.52, "HSE06": 0.56, "DD-PBE0": 0.56, "HISS": 0.57, "HSE06, relaxed": 0.56}, "barrier_eV": {"r²SCAN": 0.76, "HSE06": 0.86, "DD-PBE0": 0.88, "HISS": 0.98, "HSE06, relaxed": 0.86}, "barrier's_range_across_methods": {"eV": 0.22, "percent_of_their_mean": 25}, "zero-point_change_eV": -0.03, "other_saddles_that_slow_it": [{"over_r²SCAN's_highest_eV": {"r²SCAN": -0.07, "HSE06": -0.13, "DD-PBE0": -0.15, "HISS": -0.37}, "imaginary_wavenumber_cm⁻¹": 30, "zero-point_change_eV": 0.04, "prefactor_THz": {"100 °C": 1.4, "250 °C": 1.9, "400 °C": 2.2}}], "rates": {"100 °C": {"prefactor_THz": 10.0, "log10_of_the_rate_per_second": {"r²SCAN": 2.5, "HSE06": 1.4, "DD-PBE0": 1.1, "HISS": -0.2, "HSE06, relaxed": 1.3}, "range_in_decades": 2.7, "H's_rate_over_D's": 1.0}, "250 °C": {"prefactor_THz": 8.8, "log10_of_the_rate_per_second": {"r²SCAN": 5.3, "HSE06": 4.6, "DD-PBE0": 4.4, "HISS": 3.5, "HSE06, relaxed": 4.5}, "range_in_decades": 1.8, "H's_rate_over_D's": 1.0}, "400 °C": {"prefactor_THz": 8.3, "log10_of_the_rate_per_second": {"r²SCAN": 6.9, "HSE06": 6.3, "DD-PBE0": 6.3, "HISS": 5.6, "HSE06, relaxed": 6.3}, "range_in_decades": 1.3, "H's_rate_over_D's": 1.0}}, "notes": ["Its rates, and H's over D's (in r²SCAN), count the other saddle given too, while the barrier and the prefactor beside them are those of r²SCAN's highest alone. A height over it is from single points at both saddles, as the search left them, with spin tested only at a narrow gap. Relaxed HSE06 takes HSE06's."]}, {"hop": "from H on metal to a hydroxyl", "saddles_on_the_way": 1, "H_moves_Å": [4.14], "film's_change": {"furthest_move": "O by 1.04 Å", "move_over_0.5_Å": "1 O and 1 Zn", "bonds_broken": "1 In–O", "bonds_made": "1 Zn–O"}, "saddle": {"its_unstable_mode_moves_most": "H", "hydrogen": [{"nearest_O_Å": 1.49, "its_metals": "Zn at 1.68 Å (3 O), In at 1.85 Å (3 O)", "Bader_charge_e": -0.1}], "atoms_within_3.5_Å_of_the_moving_H_xyz": "H 0.00 0.00 0.00; O 0.16 -0.72 -1.29; Zn -0.20 -1.55 0.61; In 0.17 0.98 1.56; Zn 1.94 0.05 -1.44; In -0.95 0.78 -2.21; O 2.77 0.35 0.25; O -1.76 2.07 -0.79; O 1.49 -2.12 1.39; O 1.11 1.88 -2.09; O 0.76 2.85 0.90; O -1.60 -2.71 0.17; O -1.60 1.73 2.25; Ga 2.67 -0.75 1.74; O -3.25 -0.44 0.85; O 1.72 0.37 2.92; Zn -2.95 -1.57 -0.72", "imaginary_wavenumber_cm⁻¹": 585}, "end": {"hydrogen_is": "a hydroxyl", "hydrogen": [{"nearest_O_Å": 0.982, "next_O_Å": 1.9, "between_those_O_Å": 2.83, "nearest_O's_metals": "Zn at 2.01 Å (4 O), Zn at 2.16 Å (3 O), In at 2.19 Å (5 O)", "Bader_charge_e": 0.6}], "trapped_electrons": {"of_the_highest_filled_level": "In with 3 O has 22% (and gains 0.72 e), Zn with 3 O has 18% (and gains 0.36 e)", "closest_of_those_metals": "In–Zn at 2.45 Å, against 2.67 in the perfect film"}}, "end_over_the_start_eV": {"r²SCAN": -0.71, "HSE06": -0.76, "DD-PBE0": -0.73, "HISS": -0.6, "HSE06, relaxed": -0.76}, "barrier_eV": {"r²SCAN": 0.94, "HSE06": 0.96, "DD-PBE0": 0.99, "HISS": 1.11, "HSE06, relaxed": 0.96}, "barrier's_range_across_methods": {"eV": 0.17, "percent_of_their_mean": 17}, "zero-point_change_eV": -0.06, "rates": {"100 °C": {"prefactor_THz": 40.0, "log10_of_the_rate_per_second": {"r²SCAN": 0.9, "HSE06": 0.7, "DD-PBE0": 0.3, "HISS": -1.4, "HSE06, relaxed": 0.6}, "range_in_decades": 2.3, "H's_rate_over_D's": 1.9}, "250 °C": {"prefactor_THz": 25.0, "log10_of_the_rate_per_second": {"r²SCAN": 4.3, "HSE06": 4.2, "DD-PBE0": 3.9, "HISS": 2.7, "HSE06, relaxed": 4.2}, "range_in_decades": 1.7, "H's_rate_over_D's": 1.6}, "400 °C": {"prefactor_THz": 20.0, "log10_of_the_rate_per_second": {"r²SCAN": 6.3, "HSE06": 6.1, "DD-PBE0": 5.9, "HISS": 5.0, "HSE06, relaxed": 6.1}, "range_in_decades": 1.3, "H's_rate_over_D's": 1.4}}, "notes": ["At the end, in r²SCAN, the highest filled level lies over the conduction edge or within 0.3 eV of it, so in a larger cell the band may take its electrons."]}]}], "note_on_the_runs": "A run of rough relaxations has up to four, with the time of all and the steps of the longest.", "run_times": ["rough r²SCAN relaxations of a search, in our DFT code, 11 runs (157 atoms): 107 to 523 s each on 8 vCPUs (AMD EPYC).", "rough r²SCAN bands, with their saddles and descents, in our DFT code, 49 runs (157 atoms): 133 to 2,405 s each on 8 vCPUs (AMD EPYC, Intel Xeon).", "r²SCAN saddle search and single point, in our DFT code, 6 runs (157 atoms): 239 to 376 s each on 8 vCPUs (AMD EPYC).", "single points in HSE06, DD-PBE0, HISS, with the search for lower states, in our DFT code, 10 runs (157 atoms): 34 to 60 s each on one H200.", "HSE06 saddle search and single point, in our DFT code, 5 runs (157 atoms): 26 to 39 s each on one H200.", "r²SCAN relaxation and single point, in our DFT code, 5 runs (157 atoms): 204 to 238 s each on 8 vCPUs (AMD EPYC).", "HSE06 relaxation and single point, in our DFT code, 5 runs (157 atoms): 20 to 41 s each on one H200.", "the whole cell's rough r²SCAN force constants, by finite differences, in our DFT code, 7 runs (157 atoms): 145 to 176 s each on one H200.", "the whole cell's rough r²SCAN force constants, by finite differences, in our DFT code, 3 runs (157 atoms): 162 to 172 s each on one H100.", "single points in r²SCAN, HSE06, DD-PBE0, HISS, with the search for lower states, in our DFT code, 6 runs (157 atoms): 38 to 59 s each on one H100."]}